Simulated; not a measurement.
{"step": "N2O* → NO* + N*", "covered_by": "C6H6*, 3 in the cell, or 1.7 a nm²", "abbreviations": {"C6H6": "benzene, C6H6"}, "face": "Mo(110)", "about": "Part of a network of reactions for the thermal atomic layer deposition of Mo on itself. The slab was cut from the crystal at rev-vdW-DF2's lattice (a = 3.149 Å), and is 6.7 Å thick, with its lowest 50% of atoms held. In rev-vdW-DF2's tests of this slab with Cl, CO and an adatom, a finer k-mesh than the energies' moved an energy of adsorption by up to 0.03 eV (1.5%), a wider cell (where the site was the same) by 0.02 eV (0.8%), and more held layers by 0.02 eV (0.9%), where the percentages are of those energies' mean size. ", "method": "Plane-wave PAW DFT in our DFT code. rev-vdW-DF2 made the structures and vibrations, from starts that learned potentials proposed, and r²SCAN+rVV10, optB88-vdW and RPBE are single points on those structures. optB88-vdW is close kin to rev-vdW-DF2, so their agreement shows little. RPBE has no dispersion, so it binds large fragments too weakly, to the slab and to each other. A star marks what is adsorbed. Energies are electronic, with no zero-point energy unless they say so. PET-MAD ran with D3 dispersion. The slab is Mo100, with its lowest 50 atoms held, in a cell of 1.75 nm² by 22.5 Å, with a dipole correction. Its k-mesh is 2×2 shifted for structures and 3×3 for energies, which are extrapolated from a Gaussian smearing of 0.2 eV. Each energy had a search for lower electronic states. rev-vdW-DF2's also tested for a magnet, and the other methods have spin only where it found one. In a bond or a structure the slab's atoms are marked (s) and the layer's (l), and z is from the slab's highest atom under the layer alone. Atoms count as bonded within 1.22 times the sum of their covalent radii plus 0.1 Å, and hollows of different stacking aren't told apart. Wavenumbers are with the slab held still, so by the reduced mass the stretch of a bond to one of its atoms is too low, by up to about half where that atom is much the lighter. The layer is held still too, so the stretch of a heavy atom's bond to one of its light atoms can be several times too low. The layer's copies are spectators, and whatever the equation names is added to them. Every structure has that same count, which stay whole on the slab but are arranged anew, and its energy is taken against the layer alone, as its own search arranged it, which needn't be the lowest way. What is added can squeeze the spectators into the rest of a small cell, which can cost more than on a wide face at this coverage. Only a metal atom that is added, bare or in a complex, may bond to spectators, and not if one of its ligands is their like. Any other bond to one counts as another species, and so as another step. Whether such a layer would form, or last at a process's temperature, isn't tested here. Each reactant and product is at its lowest found, in a cell of its own with the whole layer. But N2O* was sought by landing the free molecule, so a lower form may lie behind a barrier. A path may pass through such a form, and the values still count from the given one.", "the_layer_alone_in_rev-vdW-DF2": {"copies_by_their_bonds": {"C to 1 Mo (×3); C to 2 Mo (×2); C to 3 Mo": 3}}, "search": "The learned potential PET-MAD began 18 scans and 40 guesses with the bonds half made, tried tops in 64 further arrangements of the spectators, and refined the lowest. DFT tried 3 of its lowest paths, and a lower one may exist. Moves between sites, of the spectators too, are taken to be faster than the step.", "known_errors": ["Against 15 barriers of small molecules on Ru, Rh, Ir and NiAl, derived from measurements (three are those of functionals that match molecular beams, one of them RPBE), the mean absolute error was 0.41 eV (46% of the mean size) in rev-vdW-DF2, 0.50 (55%) in r²SCAN+rVV10, 0.35 (39%) in optB88-vdW and 0.16 (18%) in RPBE. On average rev-vdW-DF2 put the 7 from the gas 0.56 eV (77%) too low, the 5 splittings on the surface 0.29 eV (31%) too low and the 3 recombinations 0.28 eV (22%) too high. In rev-vdW-DF2, 29 differences between them of over 0.2 eV (0.87 on average) were 58% off, and 86% had the right sign. So rev-vdW-DF2 missed our pass mark (0.2 eV and 25%, with differences under 50% off and 85% right in sign). RPBE met it. Trends between faces are barely tested. No measured case had a halogen, a precursor or a large ligand, or was on Mo or a silicide.", "That check is of clean faces. Among spectators only two values were checked, water's binding among O on Ru and CO's barrier to burning among O on Rh (with 0.44 of a layer, against the measured 0.5), and the mean absolute error was 0.18 eV (20% of the mean size) in rev-vdW-DF2, 0.33 (37%) in r²SCAN+rVV10, 0.18 (21%) in optB88-vdW and 0.27 (30%) in RPBE. These are too few for a pass.", "A lower arrangement may exist. A fragment that is no step's reactant has seldom had such a start.", "Of 161 random states and tops on covered faces, a search twice as long from another seed found one lower by over 0.1 eV for 29 (18%), by 1.12 eV at most, and only a higher one for 25. It found one for 1 of the 2 that had none.", "In 14 random cases with no spin in the narrower cells, VASP's r²SCAN+rVV10 gave the saddles' heights over their two ends within 0.008 eV of this program's on average (1.0% of their mean size), and 0.04 eV at worst."], "outcome": "The top is a saddle that was converged on DFT's forces, with a negative curvature along its mode. DFT relaxations from its two sides gave the structures before and after it. Those could stop at 0.05 eV/Å, so either may be a shelf and no true minimum.", "top_above_the_reactants_eV": {"covered": {"r²SCAN+rVV10": 0.85, "RPBE": 0.58}}, "top_above_the_free_molecule_eV": {"covered": {"r²SCAN+rVV10": -2.41, "optB88-vdW": -2.27, "RPBE": -1.15, "signs": "agree"}}, "top_above_the_products_eV": {"covered": {"r²SCAN+rVV10": 3.19, "optB88-vdW": 2.95, "RPBE": 2.68}}, "reaction_energy_eV": {"covered": {"rev-vdW-DF2": -2.16, "r²SCAN+rVV10": -2.35, "optB88-vdW": -2.19, "RPBE": -2.1, "range": "0.25 eV, 11% of their mean size (0.19 eV without RPBE)", "signs": "agree"}}, "entrance": "PET-MAD pressed the molecule through the layer onto the slab and lifted it off in several ways, and DFT relaxed only the highest point of the lowest one or two, with the height of its centre held and springs that keep its bonds from stretching far, which can raise it. A point whose layer then moved by over 0.8 Å is passed over, so the easiest way in may be lower. It lay 4.4 Å from the slab, and at -0.19 eV against the free molecule in rev-vdW-DF2. So no clear barrier over the gas was seen, but the potential may hide one further in.", "rates": {"about": "By transition-state theory, at kT/h over the highest in free energy of the top and the two sides, with no tunnelling, diffusion or count of equivalent paths. Where two fragments meet, a constant is per site, and is to be multiplied by both coverages. The adsorbate's atoms vibrate harmonically on a rigid slab, with imaginary modes and those under 50 cm⁻¹ raised to that, which understates the entropy of what is loosely bound. They leave out the layer's own vibrations and the entropy of its arrangements.", "°C": [200, 300, 400], "forward": {"rev-vdW-DF2_zero_point_change_to_the_top_eV": -0.05, "rev-vdW-DF2_prefactor_over_the_top_at_300_°C_per_s": "1.2e+13", "log10_rate_constant_per_s": {"rev-vdW-DF2": [5.4, 6.8, 7.8], "r²SCAN+rVV10": [4.6, 6.1, 7.2], "optB88-vdW": [5.4, 6.8, 7.8], "RPBE": [7.4, 8.5, 9.2], "range": [2.8, 2.4, 2.0], "range_without_RPBE": [0.8, 0.7, 0.6]}}, "backward": {"rev-vdW-DF2_zero_point_change_to_the_top_eV": -0.01, "rev-vdW-DF2_prefactor_over_the_top_at_300_°C_per_s": "8.5e+12", "log10_rate_constant_per_s": {"rev-vdW-DF2": [-18.3, -12.8, -9.0], "r²SCAN+rVV10": [-21.0, -15.1, -10.9], "optB88-vdW": [-18.5, -13.0, -9.1], "RPBE": [-15.6, -10.6, -7.1], "range": [5.4, 4.5, 3.8], "range_without_RPBE": [2.7, 2.3, 1.9]}}, "from_the_gas": {"about": "Of an ideal gas that is trapped at every collision, and then either leaves or takes this step, on 15 sites a nm². It assumes a free way to where the path begins, which may be a ready hole in the layer, so the real chance may be orders of magnitude lower.", "collisions_per_site_and_s_at_10_Pa": [12000.0, 11000.0, 10000.0], "log10_chance_per_collision_if_the_way_in_is_free": {"rev-vdW-DF2": [0.0, 0.0, 0.0], "r²SCAN+rVV10": [0.0, 0.0, 0.0], "optB88-vdW": [0.0, 0.0, 0.0], "RPBE": [0.0, 0.0, 0.0], "range": [0.0, 0.0, 0.0], "range_without_RPBE": [0.0, 0.0, 0.0]}}}, "in_rev-vdW-DF2": {"apart": {"N2O*": "N to 3 Mo; N to 1 Mo; O to 2 Mo", "N*": "N to 3 Mo", "NO*": "N to 3 Mo; O to 2 Mo"}, "along_the_path": {"before": {"eV_against_the_top_on_the_structures_mesh": -0.5, "parting_N1–N2_Å": 1.33, "bonded": "N to 3 Mo; N to 1 Mo; O to 2 Mo"}, "top": {"eV_against_the_top_on_the_structures_mesh": 0.0, "parting_N1–N2_Å": 1.77, "bonded": "N to 3 Mo; N to 2 Mo; O to 1 Mo"}, "after": {"eV_against_the_top_on_the_structures_mesh": -2.38, "parting_N1–N2_Å": 3.15, "bonded": "N to 3 Mo (×2); O to 2 Mo"}}, "at_the_top": {"bonds_to_the_slab_Å": {"N1–Mo(s)": [2.01, 2.02, 2.17], "N2–Mo(s)": [2.06, 2.63], "O3–Mo(s)": [2.08]}, "own_bonds_Å": {"N1–N2": 1.77, "N2–O3": 1.31}, "bader_charge_e": -1.81, "bader_charges_e": {"N1": -1.01, "N2": -0.15, "O3": -0.65}, "work_function_eV": {"the_layer_alone": 3.73, "with_it": 3.79}, "wavenumbers_cm-1": "372i 157 219 320 374 397 465 566 998", "to_the_nearest_spectators_Å": ["O3–H(l) 2.31", "N1–H(l) 2.73", "N2–H(l) 3.06"]}}, "notes": ["Some of the clean face's values are from a cell of another width.", "The clean face's top is no saddle."], "doubts": ["Some of these results are doubtful; see the notes after them."], "notes_on_the_results": {"doubts": ["In rev-vdW-DF2 3 of 4 starts of N2O* didn't stay as they were.", "On PET-MAD 11 of 56 starts of N2O* broke up, so it may split where it reaches the slab, as most of those starts put it in a ready hole in the layer. Its state is only the lowest that stayed whole."]}, "run_times": ["a search for a fragment's layers with the learned potential PET-MAD (172 atoms): 2,164 s on 16 vCPUs (Intel Xeon).", "anneals by molecular dynamics, and relaxations with a learned potential, and not DFT (136 atoms): 90 s on one shared H100.", "relaxations with a learned potential, and not DFT (136 atoms): 2 s on one shared H100.", "rev-vdW-DF2 relaxation of a slab in our DFT code, 5 runs (136 atoms): 215 to 452 s each on 16 vCPUs (AMD EPYC, Intel Xeon).", "rev-vdW-DF2 single point on a slab in our DFT code, with a search for lower electronic states, 4 runs (136 to 139 atoms): 117 to 1,660 s each on 16 vCPUs (AMD EPYC, Intel Xeon).", "a search for a fragment's poses with the learned potential PET-MAD (103 atoms): 1,418 s on 16 vCPUs (Intel Xeon).", "a search for a step's saddles with the learned potential PET-MAD, 2 runs (103 to 139 atoms): 1,305 to 2,260 s each on 16 vCPUs (AMD EPYC).", "a search for a fragment's poses among spectators with the learned potential PET-MAD (139 atoms): 1,137 s on 16 vCPUs (Intel Xeon).", "rev-vdW-DF2 search for a saddle and its ends in our DFT code, with the learned potential PET-MAD choosing the steps (139 atoms): 7,715 s on 16 vCPUs (AMD EPYC).", "r²SCAN+rVV10 single point on a slab in our DFT code, with a search for lower electronic states, 2 runs (136 to 139 atoms): 258 to 431 s each on 16 vCPUs (AMD EPYC, Intel Xeon).", "optB88-vdW single point on a slab in our DFT code, with a search for lower electronic states, 2 runs (136 to 139 atoms): 295 to 429 s each on 16 vCPUs (Intel Xeon).", "RPBE single point on a slab in our DFT code, with a search for lower electronic states, 2 runs (136 to 139 atoms): 91 to 112 s each on 16 vCPUs (AMD EPYC, Intel Xeon).", "rev-vdW-DF2 force constants of an adsorbate by finite differences in our DFT code (139 atoms): 679 s on 16 vCPUs (AMD EPYC)."]}